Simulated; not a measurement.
{"material": "amorphous Al₂Zn₂O₅ on monolayer MoS₂", "family": "amorphous insulators on monolayer channels", "design": {"channel": "MoS2", "host": "Zn", "guest": "Al", "share": 0.5, "nitrogen": 0}, "what": "one periodic stack of amorphous Al₂Zn₂O₅ and monolayer MoS₂, with two interfaces", "formula": "Al32Mo12Zn32H8O84S24", "method": "A stack is periodic, with one perfect trigonal prismatic sheet of 12 formula units between the two faces of a film of the insulator. The film was melted and quenched alone by the learned potential PET-MAD, with every mass set to 25 u, and four hydrogens on each face, which extra anions balance (two H₂O in an oxide). Restraints kept it within 21 Å, the anions apart, and each hydrogen on an anion near its face. That potential, with D3's dispersion, laid the sheet on the film and set the stack's height. Then r²SCAN+rVV10 relaxed its atoms for up to about eight steps at Γ, and r²SCAN at one other k-point lined up the sheet and the film's middle by the potentials at their atoms. The insulator's edges are medians over 6 cells of the glass alone, which PET-MAD quenched and r²SCAN relaxed. They are from PBE0 with 1/ε∞ of exact exchange, in one snapshot of PET-MAD's zero-point and 300 K vibrations. The sheet is cut from the 2H crystal, as r²SCAN+rVV10 relaxes that. Its edges are the free sheet's in HSE06, each moved as spin–orbit coupling moves r²SCAN's. The code is our DFT code, but for the crystal, the spin–orbit shifts and the glass's ε∞, which are VASP's.", "check_against_measurements": {"summary": "This method failed its check, against 20 barriers for holes by photoemission on MoS₂ and WS₂ of one or more layers. A change of insulator was 1.31 eV off (root mean square), where 0.5 was allowed and predicting no change gives 1.28. The values were 1.0 eV off, and the worst, one each of TiO₂ and ZnO, 2.5 eV. Three changes of channel on silica were 0.95 eV off, against 0.57. Six conduction edges by internal photoemission were from 0.4 eV too low to 1.4 eV too high. These figures are from before hydrogen was tethered to the anions in the melt. The channel's gap, which the barrier for electrons subtracts, is unchecked, as are the density, the permittivity and the bonds.", "properties": {}}, "caveats": ["The barriers rest on the dipoles of the film's faces, which the potential and the assumed amount of hydrogen set, and the standard errors leave that out. The potential feels no long-range field, and nothing keeps a film unpolarised. So a stack's barriers are for the film's middle, between faces whose own can differ by 2 eV. An insulator that is grown on a sheet may meet it quite differently, and its screening of the sheet's gap isn't included.", "A stack has a gap if r²SCAN gives it over 0.3 eV at its one k-point. The others are averaged in, and the mean is unsound if they are the majority.", "By our own rule, a cell is partly crystallised if its cations' strongest Bragg peak is over half a perfect crystal's. Glassy ones have 0.15 to 0.4 of it, and some lie between.", "The hybrid's gaps of these glasses can miss those of real films by about 2 eV either way. Silica's is 9.9 eV against a measured 8.9 (Afanas'ev and Stesmans, 2000).", "The quick quench leaves defects in some films, such as molecules of water, or silicon with under four anions."], "against_photoemission": "This very pair wasn't compared. In the check's Al₂O₃ on monolayer MoS₂, the insulator's conduction edge over the channel's valence edge is 0.31 eV above one group's measured value, and the barrier for holes is 0.61 eV below one group's measured value. In the check's Al₂O₃ on multilayer MoS₂, the barrier for holes is within 0.1 eV of the median of 2 series of measurements (whose values span 0.0 eV). In the check's Al₀.₅₇Hf₀.₄₃O₁.₇₂ on multilayer MoS₂, the barrier for holes is 0.18 eV below one group's measured value. In the check's Al₀.₇₁Hf₀.₂₉O₁.₆₅ on multilayer MoS₂, the barrier for holes is 0.25 eV below one group's measured value. In the check's ZnO on multilayer MoS₂, the barrier for holes is 2.50 eV below one group's measured value. This design may miss by another amount.", "this_stack": {"electron_barrier_ev": 1.15, "hole_barrier_ev": 2.059, "r2scan_gap_at_one_k_point_ev": 2.11}, "mean_of_all_stacks": {"electron_barrier_ev": 1.487, "hole_barrier_ev": 1.724, "percent_with_a_gap": 100.0}, "partly_crystallised": false, "strongest_bragg_peak_of_the_cations": 0.185, "closest_pair_across_without_hydrogen": {"atoms": "S–O", "angstrom": 2.79}, "hydrogens_on_no_anion": 0, "oxygens_with_two_or_more_hydrogens": 0, "quench_ps": 15.3, "structure_from_learned_potential": {"lattice_angstrom": [[11.0, 0.0, 0.0], [-5.5, 9.526, 0.0], [0.0, 0.0, 26.79]], "sites_fractional": [["Mo", 0.1681, 0.6661, 0.0541], ["S", 0.834, 0.3329, 0.9967], ["S", 0.8347, 0.3328, 0.1128], ["Mo", 0.3357, 0.9992, 0.0539], ["S", 0.0004, 0.6633, 0.9965], ["S", 0.0018, 0.6665, 0.1125], ["Mo", 0.1685, 0.1675, 0.0536], ["S", 0.8318, 0.8325, 0.9967], ["S", 0.8343, 0.8326, 0.1123], ["Mo", 0.3351, 0.4996, 0.0545], ["S", 0.0003, 0.1657, 0.9963], ["S", 0.0018, 0.1661, 0.1119], ["Mo", 0.5013, 0.8325, 0.0544], ["S", 0.1685, 0.4997, 0.9962], ["S", 0.1687, 0.5013, 0.112], ["Mo", 0.5027, 0.3331, 0.0553], ["S", 0.1682, 0.9997, 0.9958], ["S", 0.1658, 0.9987, 0.11], ["Mo", 0.6672, 0.6656, 0.0547], ["S", 0.3386, 0.3339, 0.9971], ["S", 0.334, 0.3323, 0.1128], ["Mo", 0.8336, 0.9991, 0.0546], ["S", 0.5014, 0.6659, 0.9964], ["S", 0.5011, 0.6665, 0.1127], ["Mo", 0.6681, 0.166, 0.0547], ["S", 0.3352, 0.8323, 0.996], ["S", 0.3344, 0.8328, 0.1122], ["Mo", 0.8343, 0.4991, 0.0549], ["S", 0.5028, 0.1676, 0.9966], ["S", 0.501, 0.1651, 0.1128], ["Mo", 0.9989, 0.8304, 0.0536], ["S", 0.6682, 0.4995, 0.9969], ["S", 0.6685, 0.5005, 0.1131], ["Mo", 0.0014, 0.3333, 0.0543], ["S", 0.6678, 0.9998, 0.9966], ["S", 0.6675, 0.9992, 0.1126], ["O", 0.2373, 0.8405, 0.493], ["O", 0.7235, 0.9614, 0.5331], ["O", 0.6069, 0.2198, 0.5737], ["Al", 0.5914, 0.319, 0.7279], ["Al", 0.0969, 0.1803, 0.4161], ["O", 0.2535, 0.1462, 0.3009], ["O", 0.9044, 0.1966, 0.5828], ["O", 0.5769, 0.3941, 0.6719], ["Al", 0.7424, 0.7939, 0.7495], ["O", 0.8696, 0.8255, 0.7955], ["O", 0.4072, 0.3035, 0.8389], ["Al", 0.082, 0.3505, 0.2757], ["Zn", 0.117, 0.8371, 0.8564], ["Zn", 0.748, 0.2238, 0.6162], ["O", 0.8247, 0.8784, 0.6057], ["O", 0.6751, 0.8109, 0.8812], ["O", 0.6743, 0.5088, 0.3988], ["Zn", 0.9674, 0.02, 0.7703], ["O", 0.3629, 0.7091, 0.8368], ["Al", 0.7346, 0.5517, 0.5118], ["Zn", 0.405, 0.0884, 0.5861], ["O", 0.215, 0.2703, 0.5203], ["O", 0.3271, 0.9777, 0.3874], ["Al", 0.3868, 0.1522, 0.2597], ["Al", 0.5028, 0.4644, 0.409], ["O", 0.9629, 0.752, 0.6543], ["Al", 0.2319, 0.4316, 0.486], ["O", 0.5919, 0.7636, 0.781], ["O", 0.4065, 0.8096, 0.584], ["O", 0.8822, 0.1364, 0.7916], ["Zn", 0.8615, 0.1554, 0.5061], ["Zn", 0.1158, 0.0696, 0.5016], ["Al", 0.8455, 0.064, 0.3237], ["Zn", 0.2928, 0.1651, 0.7891], ["O", 0.8848, 0.4031, 0.6456], ["O", 0.6715, 0.0214, 0.635], ["O", 0.4486, 0.7704, 0.6847], ["Zn", 0.2467, 0.6963, 0.4584], ["Al", 0.3045, 0.6019, 0.6926], ["O", 0.2759, 0.0319, 0.2129], ["O", 0.9827, 0.4084, 0.3082], ["Zn", 0.8776, 0.9112, 0.4178], ["Zn", 0.1718, 0.8743, 0.2601], ["O", 0.6367, 0.2393, 0.3461], ["O", 0.1753, 0.3618, 0.4216], ["O", 0.9627, 0.0917, 0.4625], ["O", 0.4344, 0.3722, 0.574], ["Al", 0.9006, 0.4049, 0.7128], ["Zn", 0.8614, 0.7676, 0.319], ["O", 0.7855, 0.571, 0.3015], ["O", 0.4918, 0.5488, 0.8563], ["O", 0.6825, 0.8629, 0.4281], ["O", 0.7659, 0.8781, 0.3204], ["O", 0.7448, 0.5342, 0.8468], ["O", 0.0249, 0.3447, 0.7175], ["Al", 0.7913, 0.0141, 0.5951], ["Zn", 0.3677, 0.3731, 0.2933], ["O", 0.218, 0.1285, 0.4348], ["Al", 0.4918, 0.8992, 0.6403], ["O", 0.1981, 0.7622, 0.3049], ["O", 0.4232, 0.1786, 0.7387], ["O", 0.6042, 0.3811, 0.4941], ["Zn", 0.8059, 0.7339, 0.8597], ["O", 0.1009, 0.6712, 0.5714], ["O", 0.2172, 0.0281, 0.8427], ["Al", 0.579, 0.0761, 0.3182], ["O", 0.7211, 0.0864, 0.2819], ["O", 0.9203, 0.5576, 0.7385], ["O", 0.1031, 0.6903, 0.8206], ["O", 0.2059, 0.3176, 0.9044], ["O", 0.0037, 0.4286, 0.8135], ["O", 0.0059, 0.8772, 0.5188], ["Zn", 0.5984, 0.7924, 0.3572], ["Al", 0.5435, 0.5153, 0.7042], ["Zn", 0.62, 0.397, 0.3257], ["O", 0.9158, 0.7736, 0.3903], ["O", 0.211, 0.9629, 0.5885], ["O", 0.4973, 0.3335, 0.261], ["O", 0.1412, 0.1924, 0.7616], ["Zn", 0.4365, 0.7969, 0.7622], ["O", 0.8048, 0.294, 0.488], ["O", 0.9937, 0.1601, 0.2812], ["O", 0.8005, 0.1334, 0.3751], ["O", 0.2361, 0.6378, 0.747], ["Zn", 0.2762, 0.5144, 0.3739], ["O", 0.1692, 0.2772, 0.6321], ["Al", 0.4175, 0.3203, 0.5095], ["O", 0.4264, 0.7189, 0.4823], ["Al", 0.317, 0.3956, 0.8544], ["O", 0.4188, 0.454, 0.4684], ["O", 0.6872, 0.6809, 0.6954], ["Zn", 0.8347, 0.3204, 0.3567], ["O", 0.4016, 0.1504, 0.5112], ["O", 0.1211, 0.3853, 0.2133], ["Al", 0.1892, 0.581, 0.8122], ["Zn", 0.6545, 0.0271, 0.4219], ["Al", 0.9395, 0.4585, 0.465], ["O", 0.4249, 0.3414, 0.3629], ["Zn", 0.0381, 0.3496, 0.6348], ["Zn", 0.156, 0.8943, 0.6533], ["O", 0.1953, 0.5568, 0.6408], ["O", 0.1095, 0.5009, 0.4808], ["O", 0.432, 0.0177, 0.6551], ["Al", 0.5602, 0.6996, 0.4574], ["Al", 0.5706, 0.4566, 0.8276], ["Zn", 0.204, 0.2928, 0.7011], ["O", 0.0157, 0.8971, 0.2774], ["Al", 0.27, 0.3586, 0.5807], ["O", 0.2504, 0.6767, 0.3861], ["O", 0.5165, 0.9942, 0.7572], ["O", 0.5127, 0.9117, 0.352], ["O", 0.3729, 0.4866, 0.7011], ["O", 0.2149, 0.9031, 0.7211], ["O", 0.9687, 0.7987, 0.9021], ["O", 0.4896, 0.6165, 0.3939], ["Al", 0.3252, 0.8431, 0.3529], ["O", 0.862, 0.9305, 0.7083], ["Zn", 0.7126, 0.1087, 0.7657], ["Al", 0.042, 0.3042, 0.7833], ["O", 0.2666, 0.5043, 0.5523], ["O", 0.2458, 0.4369, 0.3078], ["Zn", 0.8963, 0.5249, 0.8134], ["Al", 0.8506, 0.6046, 0.412], ["O", 0.0099, 0.0708, 0.3637], ["Al", 0.0733, 0.0624, 0.3021], ["O", 0.2203, 0.4273, 0.8096], ["Al", 0.3979, 0.0169, 0.7194], ["O", 0.5574, 0.0536, 0.4761], ["Al", 0.8415, 0.8075, 0.6611], ["Zn", 0.9316, 0.5892, 0.615], ["Al", 0.5231, 0.7165, 0.8425], ["Al", 0.1278, 0.8288, 0.542], ["O", 0.5825, 0.4563, 0.7618], ["Zn", 0.3217, 0.1415, 0.3721], ["O", 0.7686, 0.5547, 0.5751], ["O", 0.6827, 0.6747, 0.4945], ["Zn", 0.3385, 0.0126, 0.4574], ["Zn", 0.8175, 0.8359, 0.5337], ["Zn", 0.0752, 0.5884, 0.3381], ["Zn", 0.6066, 0.3973, 0.6026], ["Al", 0.2451, 0.6406, 0.5819], ["O", 0.7264, 0.2797, 0.7335], ["Zn", 0.5164, 0.89, 0.5219], ["O", 0.4331, 0.0361, 0.2833], ["O", 0.8837, 0.5846, 0.4768], ["O", 0.93, 0.4974, 0.3981], ["Zn", 0.0975, 0.7195, 0.7445], ["Al", 0.6133, 0.2235, 0.5052], ["H", 0.7076, 0.0512, 0.2484], ["H", 0.2173, 0.0475, 0.19], ["H", 0.7987, 0.559, 0.2667], ["H", 0.0599, 0.3144, 0.1902], ["H", 0.9869, 0.8773, 0.9229], ["H", 0.1217, 0.3233, 0.9047], ["H", 0.2494, 0.0875, 0.8718], ["H", 0.7303, 0.9115, 0.878]]}, "structure_after_r2scan": {"lattice_angstrom": [[11.0, 0.0, 0.0], [-5.5, 9.526, 0.0], [0.0, 0.0, 26.79]], "sites_fractional": [["Mo", 0.1761, 0.7006, 0.0528], ["S", 0.8422, 0.3676, 0.9949], ["S", 0.843, 0.3673, 0.1117], ["Mo", 0.343, 0.0341, 0.0526], ["S", 0.0086, 0.6985, 0.9948], ["S", 0.01, 0.7016, 0.1114], ["Mo", 0.1766, 0.2023, 0.0521], ["S", 0.8407, 0.8669, 0.9949], ["S", 0.8425, 0.8668, 0.1113], ["Mo", 0.3426, 0.5337, 0.0531], ["S", 0.0079, 0.2004, 0.9947], ["S", 0.0095, 0.2006, 0.1106], ["Mo", 0.5088, 0.8671, 0.053], ["S", 0.1763, 0.5339, 0.9944], ["S", 0.1762, 0.535, 0.1111], ["Mo", 0.51, 0.3674, 0.0539], ["S", 0.1758, 0.0343, 0.9939], ["S", 0.174, 0.0342, 0.109], ["Mo", 0.6753, 0.7004, 0.0532], ["S", 0.3465, 0.3688, 0.9953], ["S", 0.3419, 0.3668, 0.1117], ["Mo", 0.8418, 0.0336, 0.0531], ["S", 0.5086, 0.7, 0.9947], ["S", 0.5087, 0.7005, 0.1115], ["Mo", 0.676, 0.2006, 0.0533], ["S", 0.3426, 0.8672, 0.9943], ["S", 0.3423, 0.8677, 0.1111], ["Mo", 0.8427, 0.5339, 0.0535], ["S", 0.5103, 0.2018, 0.9949], ["S", 0.5086, 0.1992, 0.1117], ["Mo", 0.0078, 0.8661, 0.0522], ["S", 0.676, 0.5338, 0.995], ["S", 0.6763, 0.5346, 0.1119], ["Mo", 0.0093, 0.368, 0.0529], ["S", 0.6756, 0.034, 0.9948], ["S", 0.6755, 0.0334, 0.1116], ["O", 0.2349, 0.8313, 0.4931], ["O", 0.7218, 0.9532, 0.5335], ["O", 0.6047, 0.2103, 0.5742], ["Al", 0.589, 0.3113, 0.7285], ["Al", 0.0954, 0.1699, 0.4168], ["O", 0.2534, 0.1398, 0.3004], ["O", 0.9017, 0.1871, 0.5839], ["O", 0.5744, 0.3868, 0.6727], ["Al", 0.7382, 0.7864, 0.7495], ["O", 0.8666, 0.8177, 0.795], ["O", 0.4049, 0.2978, 0.8403], ["Al", 0.0801, 0.3423, 0.2764], ["Zn", 0.1146, 0.8317, 0.8551], ["Zn", 0.7442, 0.2142, 0.6173], ["O", 0.8218, 0.8687, 0.6058], ["O", 0.6723, 0.8067, 0.8812], ["O", 0.6742, 0.4994, 0.3994], ["Zn", 0.9638, 0.0123, 0.7699], ["O", 0.3584, 0.7016, 0.8374], ["Al", 0.7322, 0.5421, 0.512], ["Zn", 0.4024, 0.0785, 0.586], ["O", 0.2118, 0.2597, 0.5213], ["O", 0.324, 0.9673, 0.3873], ["Al", 0.3863, 0.1489, 0.2581], ["Al", 0.5026, 0.4552, 0.41], ["O", 0.9607, 0.7431, 0.6552], ["Al", 0.2303, 0.421, 0.4868], ["O", 0.5882, 0.7565, 0.7814], ["O", 0.403, 0.8001, 0.5844], ["O", 0.8783, 0.1276, 0.7926], ["Zn", 0.8621, 0.1473, 0.5072], ["Zn", 0.1123, 0.0594, 0.503], ["Al", 0.8444, 0.0553, 0.3242], ["Zn", 0.2915, 0.1596, 0.7895], ["O", 0.8815, 0.3939, 0.646], ["O", 0.6673, 0.0119, 0.6353], ["O", 0.4436, 0.7614, 0.6852], ["Zn", 0.2445, 0.686, 0.4596], ["Al", 0.2998, 0.5929, 0.6932], ["O", 0.274, 0.027, 0.2117], ["O", 0.98, 0.4001, 0.3083], ["Zn", 0.8764, 0.9017, 0.4176], ["Zn", 0.1809, 0.8748, 0.2625], ["O", 0.6333, 0.2278, 0.3463], ["O", 0.1735, 0.3512, 0.4226], ["O", 0.9614, 0.0813, 0.4632], ["O", 0.4309, 0.36, 0.5747], ["Al", 0.8969, 0.3958, 0.7132], ["Zn", 0.8637, 0.7593, 0.3193], ["O", 0.7886, 0.561, 0.303], ["O", 0.4893, 0.5436, 0.8567], ["O", 0.6817, 0.8564, 0.428], ["O", 0.7663, 0.8693, 0.3214], ["O", 0.7431, 0.5291, 0.8484], ["O", 0.0211, 0.3359, 0.7186], ["Al", 0.7879, 0.0044, 0.5958], ["Zn", 0.3674, 0.3672, 0.2943], ["O", 0.2164, 0.1175, 0.4353], ["Al", 0.4877, 0.89, 0.6407], ["O", 0.1982, 0.7538, 0.3059], ["O", 0.4206, 0.1713, 0.7388], ["O", 0.6021, 0.3713, 0.4947], ["Zn", 0.8036, 0.7299, 0.8598], ["O", 0.0976, 0.6605, 0.5714], ["O", 0.2364, 0.0206, 0.8423], ["Al", 0.5732, 0.0652, 0.3174], ["O", 0.7183, 0.0758, 0.2828], ["O", 0.9156, 0.5475, 0.7394], ["O", 0.0971, 0.6811, 0.8209], ["O", 0.2023, 0.3182, 0.905], ["O", 0.9996, 0.4198, 0.8154], ["O", 0.0022, 0.8663, 0.5191], ["Zn", 0.5967, 0.7848, 0.3574], ["Al", 0.5398, 0.5071, 0.7052], ["Zn", 0.6193, 0.3881, 0.3264], ["O", 0.9176, 0.7653, 0.3911], ["O", 0.2083, 0.9525, 0.5882], ["O", 0.4971, 0.3299, 0.2609], ["O", 0.1382, 0.1835, 0.7628], ["Zn", 0.4304, 0.7882, 0.7628], ["O", 0.8033, 0.2841, 0.4886], ["O", 0.9922, 0.1518, 0.2814], ["O", 0.8023, 0.1259, 0.3761], ["O", 0.231, 0.6287, 0.7474], ["Zn", 0.2751, 0.5038, 0.3752], ["O", 0.166, 0.2677, 0.6332], ["Al", 0.4147, 0.3095, 0.5101], ["O", 0.4256, 0.7104, 0.4827], ["Al", 0.3143, 0.3905, 0.8546], ["O", 0.4153, 0.4417, 0.469], ["O", 0.6833, 0.6726, 0.6956], ["Zn", 0.832, 0.3112, 0.357], ["O", 0.3994, 0.1402, 0.5116], ["O", 0.121, 0.3805, 0.214], ["Al", 0.1848, 0.5731, 0.8126], ["Zn", 0.6588, 0.0234, 0.4235], ["Al", 0.938, 0.4485, 0.4656], ["O", 0.424, 0.3328, 0.3634], ["Zn", 0.0347, 0.3406, 0.6345], ["Zn", 0.1542, 0.8859, 0.6533], ["O", 0.1908, 0.5473, 0.6412], ["O", 0.1078, 0.4902, 0.4816], ["O", 0.428, 0.0091, 0.6552], ["Al", 0.5606, 0.6942, 0.4573], ["Al", 0.5687, 0.4513, 0.8289], ["Zn", 0.1995, 0.2849, 0.7023], ["O", 0.0176, 0.8894, 0.2777], ["Al", 0.2674, 0.3482, 0.5817], ["O", 0.2479, 0.6648, 0.3873], ["O", 0.513, 0.9857, 0.7571], ["O", 0.5081, 0.9009, 0.3506], ["O", 0.3689, 0.4782, 0.702], ["O", 0.2116, 0.8943, 0.7214], ["O", 0.9727, 0.8179, 0.9001], ["O", 0.4901, 0.6077, 0.3946], ["Al", 0.322, 0.8296, 0.3549], ["O", 0.8583, 0.9225, 0.7082], ["Zn", 0.7091, 0.0986, 0.7658], ["Al", 0.0374, 0.2962, 0.7844], ["O", 0.2648, 0.4944, 0.5532], ["O", 0.2433, 0.4281, 0.3088], ["Zn", 0.8921, 0.5164, 0.8143], ["Al", 0.8504, 0.5959, 0.4126], ["O", 0.0105, 0.0625, 0.3638], ["Al", 0.0725, 0.0544, 0.3019], ["O", 0.217, 0.4193, 0.8093], ["Al", 0.3943, 0.0091, 0.7197], ["O", 0.5561, 0.0448, 0.4764], ["Al", 0.8387, 0.7984, 0.6615], ["Zn", 0.9289, 0.5802, 0.6154], ["Al", 0.5197, 0.711, 0.8429], ["Al", 0.1242, 0.8179, 0.5421], ["O", 0.5798, 0.4485, 0.7629], ["Zn", 0.3201, 0.132, 0.3716], ["O", 0.7658, 0.5461, 0.5754], ["O", 0.6807, 0.6653, 0.494], ["Zn", 0.3313, 0.0037, 0.4573], ["Zn", 0.814, 0.8268, 0.5338], ["Zn", 0.0729, 0.5796, 0.3384], ["Zn", 0.6044, 0.3886, 0.6034], ["Al", 0.2422, 0.6307, 0.5823], ["O", 0.7229, 0.2701, 0.7338], ["Zn", 0.5132, 0.8816, 0.5222], ["O", 0.4323, 0.0316, 0.2807], ["O", 0.8818, 0.5743, 0.4775], ["O", 0.9292, 0.488, 0.3987], ["Zn", 0.0919, 0.7107, 0.7444], ["Al", 0.6111, 0.2136, 0.5058], ["H", 0.7079, 0.0439, 0.2489], ["H", 0.2115, 0.0389, 0.1896], ["H", 0.8059, 0.5484, 0.2686], ["H", 0.0604, 0.3099, 0.1907], ["H", 0.9965, 0.9105, 0.9111], ["H", 0.116, 0.3198, 0.9029], ["H", 0.2786, 0.0818, 0.8706], ["H", 0.727, 0.9074, 0.8782]]}, "definitions": "The barrier for holes is the channel's valence edge less the insulator's, and that for electrons is the insulator's conduction edge less the channel's. By our own rule, the glass's valence edge passes over one filled level for every 20 anions, which in oxides usually puts it 0.2 to 0.7 eV under the highest, and with nitrogen can put it further. Its conduction edge passes over up to as many empty levels that are spread over fewer than ten atoms.", "run_times": ["r²SCAN and HSE06 on the channel in our DFT code, 2 runs (3 to 12 atoms): 8 to 30 s each on 16 vCPUs (AMD EPYC, Intel Xeon).", "melt, quench and vibrations of the glass with PET-MAD, 6 runs (135 atoms): 1,698 to 4,208 s each on 4 vCPUs (AMD EPYC, Intel Xeon).", "r²SCAN relaxation of the glass in our DFT code, 6 runs (135 atoms): 118 to 865 s each on 16 vCPUs (AMD EPYC, Intel Xeon).", "levels of the glass in our DFT code, once with HSE06 and twice with dielectric-dependent PBE0, 6 runs (135 atoms): 339 to 530 s each on 16 vCPUs (AMD EPYC).", "melt and quench of the film with PET-MAD, 16 runs (156 atoms): 2,722 to 3,542 s each on 4 vCPUs (AMD EPYC).", "relaxation of the sheet on the film with PET-MAD and D3, 16 runs (192 atoms): 444 to 958 s each on 4 vCPUs (AMD EPYC).", "r²SCAN+rVV10 relaxation of the stack in our DFT code, 16 runs (192 atoms): 67 to 152 s each on 16 vCPUs (AMD EPYC, Intel Xeon)."]}